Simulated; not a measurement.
{"material": "amorphous Zr₈₁Y₁₉ oxynitride with 36% N", "family": "amorphous high-κ oxides", "design": {"base": "Zr", "second": "Y", "second_percent": 19, "third": null, "third_percent": 0, "fourth": null, "fourth_percent": 0, "nitrogen": 36}, "nominal_atomic_percent": {"N": 22.23, "O": 39.52, "Y": 7.27, "Zr": 30.98}, "method": "One cell of this glass, which learned potentials quenched from the melt and DFT then relaxed. One cell's values scatter about the glass's. Springs kept the hot anions from pairing. So fast a quench leaves more disorder than a real glass has, and the composition may really crystallise or unmix. VASP then calculated the cells in r²SCAN+rVV10 at one k-point, without spin. A cell counts as relaxed if no force is over 0.15 eV/Å. A learned potential proposes how the ions follow a strain or a field, and directions in which it slides are pinned. That can leave one cell's modulus a fifth too high. The moduli are Voigt's averages, an upper bound. Neighbours are counted within 1.32 times the cation's usual distance to its three nearest anions, and their means are over the cations. The mean bond length averages each kind of bond's median. The formation energy is from the elements' crystals and molecules, whose runs had their own cutoff and k-meshes, with no correction. The electrons' responses are plain r²SCAN's. The spectrum is of independent electrons on a finer mesh, with the empty bands raised by HSE06's shift. Tauc's line is fitted where α is 30,000 to 200,000 per cm, and no gap is given where it ends well below the cells' lowest transitions. The index is at 633 nm, from ε∞ in a finite field, with that spectrum's dispersion.", "check_against_measurements": {"summary": "Against measurements on dense films and bulk glasses of oxides and oxynitrides, this method's mean error, and its root-mean-square error in a change, were: density 1% low and 5% (45 cases); Young's modulus 18% low and 21% (29 cases); index 1% high and 3% (34 cases); dielectric constant κ 3% low and 37% (76 cases); Tauc gap 13% low and 23% (31 cases, and 1 with no value). Over amorphous materials of all sorts, they were 1% high and 2% for 50 bond lengths, and 1% high and 13% for 53 coordination numbers. No formation energy or thermal conductivity was compared.", "properties": {"density": {"bar": "met", "least_change_taken_as_resolved": "12%"}, "Young's modulus": {"bar": "missed, with an error in a change of 21% (23% among films), against a bar of 11% and 64% for predicting no change", "least_change_taken_as_resolved": "26%"}, "refractive index": {"bar": "missed, with an error in a change of 4.1% among films, against a bar of 3.5% and 19% for predicting no change", "least_change_taken_as_resolved": "7%"}, "dielectric constant κ": {"bar": "missed, with an error in a change of 37% (45% among films), against a bar of 15% and 90% for predicting no change", "least_change_taken_as_resolved": "57%"}, "Tauc gap": {"bar": "missed, with an error in a change of 23%, against a bar of 9% and 39% for predicting no change", "least_change_taken_as_resolved": "26%"}, "mean bond length": {"bar": "missed, with an error in a change of 2.7% among films, against a bar of 2% and 22% for predicting no change", "least_change_taken_as_resolved": "4%"}, "mean coordination number": {"bar": "missed, with an error in a change of 13% (15% among films), against a bar of 10% and 69% for predicting no change", "least_change_taken_as_resolved": "17%"}}}, "known_limit": "In the comparison with measurements, five of nine films with much La or Zr had a calculated κ of 1.6 to 1.8 times the measured one, though two of LaLuO₃ had a third too little. So a rise in κ that comes from adding either may not be real.", "atoms_in_the_cell": {"N": 23, "O": 40, "Y": 7, "Zr": 32}, "density_g_per_cm3": 5.434, "youngs_modulus_gpa": 155.037, "mean_coordination": 6.026, "mean_bond_length_angstrom": 2.204, "formation_energy_ev_per_atom": -2.923, "static_dielectric_constant": 24.812, "refractive_index": 2.432, "tauc_gap_ev": 3.347, "bulk_modulus_gpa": 131.989, "shear_modulus_gpa": 59.436, "electronic_dielectric_constant": 5.552, "hse06_gap_between_levels_at_gamma_ev": 3.56, "failures": [], "structure_from_the_learned_potential": {"cubic_cell_side_angstrom": 11.122, "positions_angstrom": {"N": [[3.132, 8.957, 3.602], [8.755, 7.299, 3.658], [6.746, 5.148, 2.364], [0.886, 8.519, 7.377], [3.366, 5.718, 4.796], [1.17, 1.509, 1.795], [10.143, 1.82, 4.704], [2.381, 1.803, 4.67], [6.268, 5.603, 10.277], [9.278, 2.663, 1.631], [0.472, 6.516, 10.319], [1.748, 6.805, 2.237], [3.566, 3.534, 8.131], [7.762, 0.022, 9.684], [1.087, 10.5, 4.338], [6.085, 8.178, 9.015], [0.918, 4.268, 4.296], [1.804, 5.499, 7.354], [4.896, 10.603, 9.418], [7.904, 8.247, 0.461], [3.933, 0.623, 1.349], [5.613, 1.867, 7.499], [5.694, 7.794, 3.667]], "O": [[7.558, 7.192, 6.289], [6.783, 10.93, 1.183], [4.474, 3.089, 10.934], [6.064, 4.868, 7.425], [1.989, 0.512, 10.238], [6.882, 10.549, 3.796], [4.819, 2.907, 3.075], [10.268, 1.436, 10.469], [7.078, 1.984, 4.276], [1.503, 2.189, 7.182], [0.578, 7.783, 4.591], [4.443, 0.214, 4.091], [4.263, 6.057, 1.271], [9.307, 5.805, 0.577], [9.541, 4.395, 3.545], [10.37, 5.984, 6.059], [10.977, 9.626, 10.125], [8.176, 0.219, 6.824], [1.458, 3.531, 10.478], [2.563, 10.793, 7.01], [4.403, 3.427, 5.638], [2.729, 8.883, 9.433], [7.522, 4.519, 4.968], [2.973, 5.883, 10.124], [4.034, 6.893, 8.186], [3.832, 8.475, 6.08], [2.895, 3.877, 1.818], [6.65, 2.421, 1.425], [4.761, 8.673, 0.348], [8.905, 7.094, 9.045], [10.503, 8.306, 1.623], [9.479, 10.978, 1.431], [7.988, 2.849, 10.035], [1.739, 10.002, 1.274], [8.242, 2.911, 6.978], [5.702, 9.988, 6.643], [10.905, 0.228, 7.448], [10.527, 3.52, 8.48], [0.26, 4.443, 1.464], [9.391, 9.889, 4.517]], "Y": [[9.333, 1.56, 8.424], [8.405, 9.278, 2.498], [10.446, 6.148, 2.609], [10.134, 3.83, 10.788], [9.638, 8.018, 5.719], [5.857, 3.461, 9.282], [9.7, 3.999, 5.75]], "Zr": [[1.066, 10.246, 8.5], [0.092, 0.068, 0.511], [5.698, 0.912, 2.602], [3.797, 7.021, 3.146], [6.659, 9.627, 10.625], [1.445, 3.745, 8.446], [8.479, 0.446, 4.925], [5.119, 9.458, 4.663], [10.965, 2.848, 2.857], [4.677, 6.918, 10.347], [0.673, 0.978, 5.615], [3.93, 5.196, 6.942], [3.541, 10.266, 10.981], [2.577, 0.272, 3.123], [5.065, 4.08, 1.462], [1.902, 5.47, 0.686], [7.182, 6.667, 8.242], [1.21, 5.921, 5.378], [7.124, 6.458, 4.293], [2.632, 2.136, 0.417], [1.986, 9.16, 5.646], [4.432, 9.007, 8.008], [7.429, 6.289, 0.752], [10.018, 7.8, 10.669], [1.15, 8.691, 2.705], [2.993, 3.649, 3.993], [3.554, 1.93, 6.822], [8.175, 1.292, 0.353], [6.508, 3.135, 6.054], [1.717, 7.062, 8.782], [7.838, 3.468, 2.937], [6.472, 0.138, 8.03]]}}, "structure_relaxed_by_dft": {"cubic_cell_side_angstrom": 11.123, "positions_angstrom": {"N": [[3.149, 8.978, 3.588], [8.755, 7.315, 3.663], [6.746, 5.166, 2.364], [0.879, 8.521, 7.382], [3.364, 5.709, 4.8], [1.178, 1.512, 1.781], [10.149, 1.83, 4.716], [2.367, 1.798, 4.652], [6.271, 5.59, 10.274], [9.282, 2.676, 1.631], [0.481, 6.516, 10.338], [1.744, 6.796, 2.272], [3.574, 3.52, 8.142], [7.762, 0.016, 9.689], [1.08, 10.497, 4.325], [6.074, 8.162, 9.035], [0.906, 4.273, 4.304], [1.81, 5.49, 7.345], [4.9, 10.597, 9.418], [7.911, 8.257, 0.474], [3.941, 0.628, 1.35], [5.609, 1.851, 7.477], [5.693, 7.794, 3.673]], "O": [[7.562, 7.196, 6.302], [6.808, 10.933, 1.19], [4.478, 3.084, 10.928], [6.063, 4.863, 7.414], [1.993, 0.506, 10.229], [6.885, 10.561, 3.803], [4.842, 2.927, 3.089], [10.255, 1.439, 10.472], [7.075, 1.982, 4.27], [1.499, 2.211, 7.157], [0.569, 7.798, 4.601], [4.442, 0.23, 4.086], [4.259, 6.056, 1.267], [9.315, 5.812, 0.568], [9.55, 4.387, 3.551], [10.377, 6.001, 6.045], [10.977, 9.633, 10.133], [8.185, 0.185, 6.84], [1.449, 3.532, 10.484], [2.549, 10.802, 6.992], [4.382, 3.416, 5.64], [2.728, 8.887, 9.435], [7.528, 4.519, 4.958], [2.967, 5.876, 10.115], [4.02, 6.896, 8.19], [3.822, 8.466, 6.068], [2.908, 3.865, 1.814], [6.656, 2.435, 1.428], [4.76, 8.671, 0.369], [8.918, 7.128, 9.038], [10.5, 8.292, 1.63], [9.498, 10.981, 1.451], [7.994, 2.845, 10.025], [1.739, 10.004, 1.283], [8.236, 2.88, 6.948], [5.701, 9.963, 6.648], [10.918, 0.245, 7.466], [10.521, 3.531, 8.465], [0.265, 4.451, 1.469], [9.405, 9.902, 4.536]], "Y": [[9.322, 1.558, 8.423], [8.399, 9.298, 2.515], [10.444, 6.138, 2.624], [10.142, 3.834, 10.778], [9.647, 8.036, 5.758], [5.856, 3.444, 9.272], [9.725, 3.999, 5.778]], "Zr": [[1.062, 10.257, 8.519], [0.093, 0.082, 0.512], [5.704, 0.921, 2.607], [3.799, 7.03, 3.145], [6.664, 9.641, 10.638], [1.456, 3.746, 8.442], [8.481, 0.453, 4.94], [5.119, 9.47, 4.659], [10.974, 2.842, 2.864], [4.678, 6.911, 10.351], [0.667, 0.97, 5.617], [3.936, 5.189, 6.945], [3.542, 10.253, 10.989], [2.58, 0.259, 3.108], [5.064, 4.077, 1.457], [1.9, 5.478, 0.686], [7.188, 6.663, 8.255], [1.219, 5.927, 5.365], [7.132, 6.47, 4.304], [2.639, 2.137, 0.387], [1.978, 9.163, 5.643], [4.417, 8.992, 8.0], [7.436, 6.294, 0.748], [10.02, 7.809, 10.674], [1.127, 8.69, 2.702], [2.997, 3.648, 3.981], [3.545, 1.904, 6.806], [8.187, 1.306, 0.366], [6.498, 3.136, 6.034], [1.71, 7.058, 8.777], [7.831, 3.483, 2.946], [6.462, 0.123, 8.024]]}}, "run_times": ["melt and quench on the learned potential PET-MAD-S 1.6 (with VASP's single points, to correct its pressure), 6 runs (97 to 102 atoms): 5,136 to 12,923 s each on 4 vCPUs (AMD EPYC, Intel Xeon).", "r²SCAN+rVV10 relaxation in VASP, 6 runs (97 to 102 atoms): 313 to 705 s each on 16 vCPUs (AMD EPYC).", "r²SCAN response to a field in VASP, 4 runs (97 to 102 atoms): 1,271 to 3,689 s each on 16 vCPUs (AMD EPYC, Intel Xeon).", "r²SCAN+rVV10 force constants in VASP, 4 runs (97 to 102 atoms): 554 to 747 s each on 16 vCPUs (AMD EPYC).", "r²SCAN+rVV10 elastic constants in VASP, 5 runs (99 to 102 atoms): 642 to 1,251 s each on 16 vCPUs (AMD EPYC, Intel Xeon).", "HSE06 levels in VASP, 4 runs (97 to 102 atoms): 213 to 367 s each on 16 vCPUs (AMD EPYC, Intel Xeon).", "r²SCAN optical spectrum in VASP, 4 runs (97 to 102 atoms): 640 to 1,468 s each on 16 vCPUs (AMD EPYC, Intel Xeon).", "r²SCAN+rVV10 elastic constants in VASP, with no result: 1,060 s on 16 vCPUs (AMD EPYC)."]}